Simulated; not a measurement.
{"formula": "C28H18Cl6", "space_group": "P-1", "property": "Bader charges", "method": {"name": "r²SCAN+rVV10, with Bader's analysis of the density", "program": "our DFT code", "known_error": "In our tests on over 100 crystals, our DFT code's and VASP's mean charges of an element differed by 0.01 e in the median, and by about 0.3 e at most, in perchlorates, where our DFT code's match a calculation with all the electrons."}, "notes": ["Sites are numbered by element in the order of the structure's list, and are given only where an element's atoms differ by 0.05 e or more.", "A Bader charge is not an oxidation state: in a salt it's usually smaller, and in an alloy it also counts how the atoms share the space.", "Our own script averages the atoms' charges, and gives any maximum of the density on a bond between two like atoms of a non-metal or metalloid to those atoms.", "The remaining notes are on the crystal's structure and ground state.", "In a crystal of molecules, the gap in r²SCAN+rVV10 was typically 35 to 45% narrower than by G₀W₀ in our tests."], "values": {"mean_charges_e": {"C": 0.01, "H": 0.07, "Cl": -0.25}, "charges_of_unlike_sites_e": {"C1": -0.04, "C2": 0.0, "C3": 0.07, "C4": 0.1, "C5": -0.01, "C6": -0.03, "C7": 0.04, "C8": -0.01, "C9": -0.03, "C10": 0.01, "C11": 0.01, "C12": -0.03, "C13": 0.03, "C14": 0.01}, "mean_basin_volumes_Å3": {"C": 10.4, "H": 6.4, "Cl": 30.2}}, "structure": {"cell": {"a": 7.666, "b": 9.055, "c": 10.222, "alpha": 66.94, "beta": 88.4, "gamma": 66.82}, "sites": [["C", "2i", -0.0006, 0.3555, 0.4244], ["C", "2i", 0.0322, 0.2068, 0.5505], ["C", "2i", 0.0678, 0.5123, 0.1797], ["C", "2i", 0.0749, 0.4892, 0.0408], ["C", "2i", 0.0995, 0.3439, 0.3103], ["C", "2i", 0.1685, 0.7638, 0.092], ["C", "2i", 0.169, 0.0446, 0.5622], ["C", "2i", 0.1996, 0.5958, 0.1947], ["C", "2i", 0.2324, 0.1788, 0.3236], ["C", "2i", 0.2677, 0.0289, 0.4492], ["C", "2i", 0.2849, 0.8454, 0.1006], ["C", "2i", 0.3512, 0.5102, 0.3068], ["C", "2i", 0.4351, 0.7566, 0.2139], ["C", "2i", 0.4699, 0.5895, 0.3167], ["H", "2i", 0.0454, 0.7834, 0.3608], ["H", "2i", 0.0541, 0.8307, 0.0017], ["H", "2i", 0.0788, 0.3929, 0.828], ["H", "2i", 0.1039, 0.5164, 0.5847], ["H", "2i", 0.2632, 0.974, 0.0192], ["H", "2i", 0.3127, 0.1654, 0.2369], ["H", "2i", 0.3728, 0.9013, 0.4593], ["H", "2i", 0.3793, 0.3791, 0.3869], ["H", "2i", 0.4099, 0.4797, 0.5976], ["Cl", "2i", 0.2209, 0.8587, 0.7219], ["Cl", "2i", 0.2991, 0.427, 0.9854], ["Cl", "2i", 0.4138, 0.146, 0.7745]], "relaxed_in": "r²SCAN+rVV10", "starting_structure": "a measured one from the Crystallography Open Database"}, "ground_state": {"method": "r²SCAN+rVV10", "program": "our DFT code", "energy_above_hull_meV_per_atom": 193, "magnetic_order": "none"}, "run_times": {"this_property": ["Our DFT code, r²SCAN+rVV10 single point with Bader charges (52 atoms, 80 k-points): 30 s on 16 vCPUs (AMD EPYC)."]}}